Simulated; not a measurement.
{"material": "monolayer GaTe on HfTe₂", "family": "contacts to monolayer semiconductors", "design": {"channel": "GaTe", "contact": "HfTe2", "face": null}, "system": "monolayer GaTe on HfTe₂", "channel": "GaTe", "contact": "HfTe₂", "contact_structure": "1T", "contact_face": "(0001)", "method": "One unstrained sheet on a slab of the contact, relaxed in r²SCAN+rVV10 by our DFT code, with 0.1 eV of Gaussian smearing, from a structure that the learned potential PET-MAD had chosen and relaxed. The free sheet's HSE06 band edges, with spin–orbit shifts from r²SCAN in VASP, are placed by the electrostatic potential at the sheet's innermost atoms. The values are the cells' weighted mean.", "check_against_measurements": {"summary": "Against published spectra of 18 monolayers on clean conductors (such as those of Bruix et al.), hole barriers were 0.20 eV off (root mean square, and 0.64 at worst), and the change from one channel to another 0.13 eV off, while three monolayer transistors' electron barriers (Xing et al. and Liu et al.) were 0.16 to 0.63 eV under the calculated ones. The change from one contact to another is much less sure: in those spectra it was 0.23 eV off, no better than predicting no change (0.20), and in devices, mostly of thicker flakes that were calculated as one sheet, it was 0.34 eV off against 0.42, a gain that rests on one laboratory's series, with only 5 of 14 large calculated changes measured at half their size or more. One more measured contact gave no result, as its relaxation didn't settle. A later comparison, with one spectrum each of MoSSe, WSSe, PtTe₂, phosphorene, arsenene and PbI₂ (such as that of Sakano et al.), was worse: their hole barriers were 0.38 eV off (0.73 for phosphorene), and a change of channel 0.41 eV, against 0.73 for predicting none. Beyond those, only the dichalcogenides of Mo and W, PtSe₂, InSe and GaSe were compared. The other properties, the metallic compounds and most of the other contacts weren't.", "properties": {"electron barrier": {"bar": "missed, with an error of 0.23 eV in a change of contact in spectra, against 0.20 for predicting no change, though it met the bar in devices and, over all the spectra, for a change of channel", "least_change_taken_as_resolved": "0.45 eV"}, "hole barrier": {"bar": "missed, with an error of 0.23 eV in a change of contact in spectra, against 0.20 for predicting no change, though it met the bar in devices and, over all the spectra, for a change of channel", "least_change_taken_as_resolved": "0.45 eV"}}, "failed": {"a barrier's change between two contacts, against spectra": "an error in a change of 0.23 eV, against a bar of 0.40 and 0.20 for predicting no change, though it beat that against devices"}}, "limits": "This is an ideal, clean and static contact to an undoped sheet, unlike a metal that is evaporated straight onto one. The free sheet's edges are moved rigidly, which leaves out the contact's screening of the gap and the mixing of their states. Barriers read from transistors can be far lower. Only pure Fe, Co and Ni have spin, and no charge density wave is looked for, though a contact's free top layer can relax into one. The sheet can shift one thin slab's work function by up to about 0.3 eV.", "definitions": "The electron barrier is the sheet's conduction edge less the Fermi level, and the hole barrier the Fermi level less its valence edge. The spacing is between the two facing planes of atoms. The work of separation parts the two without letting either relax.", "free_sheet": {"structure": "GaSe type", "lattice_A": [4.064, 4.064], "ionisation_energy_eV": 5.626, "electron_affinity_eV": 3.504}, "values": {"electron_barrier_eV": 1.269, "hole_barrier_eV": 0.854, "work_function_of_slab_underside_eV": 4.885, "vacuum_level_change_on_adding_sheet_eV": -0.108, "rigid_work_of_separation_J_per_m2": 0.243, "spacing_between_outer_planes_A": 3.607}, "cells": [{"contact_thickness": "2 layers", "contact_strains": [0.0222, 0.0222], "area_A2": 14.3, "weight": 0.446, "values": {"electron_barrier_eV": 1.335, "hole_barrier_eV": 0.788, "work_function_of_slab_underside_eV": 4.955, "vacuum_level_change_on_adding_sheet_eV": -0.11, "rigid_work_of_separation_J_per_m2": 0.27, "spacing_between_outer_planes_A": 3.409}, "largest_force_eV_per_A": 0.006, "structure_from_learned_potential": {"cell_A": [[4.064, 0.0, 0.0], [-2.032, 3.519, 0.0], [0.0, 0.0, 32.672]], "symbols": ["Ga", "Ga", "Te", "Te", "Te", "Hf", "Te", "Te", "Hf", "Te"], "positions_A": [[2.022, 3.529, 24.395], [2.024, 3.525, 21.965], [2.023, 5.875, 25.672], [2.026, 5.871, 20.704], [0.003, -0.0, 17.263], [2.036, 1.165, 15.554], [0.005, 2.343, 13.852], [0.0, 0.0, 10.416], [2.032, 1.173, 8.711], [0.0, 2.346, 7.0]]}, "structure_after_dft": {"cell_A": [[4.064, 0.0, 0.0], [-2.032, 3.519, 0.0], [0.0, 0.0, 32.672]], "symbols": ["Ga", "Ga", "Te", "Te", "Te", "Hf", "Te", "Te", "Hf", "Te"], "positions_A": [[2.027, 3.522, 24.327], [2.026, 3.522, 21.901], [2.027, 5.869, 25.586], [2.026, 5.868, 20.639], [-0.002, 0.001, 17.23], [2.03, 1.175, 15.525], [-0.002, 2.347, 13.819], [0.0, 0.0, 10.539], [2.032, 1.173, 8.835], [0.0, 2.346, 7.128]]}}, {"contact_thickness": "2 layers", "contact_strains": [-0.0179, -0.0179], "area_A2": 171.63, "weight": 0.554, "values": {"electron_barrier_eV": 1.215, "hole_barrier_eV": 0.907, "work_function_of_slab_underside_eV": 4.829, "vacuum_level_change_on_adding_sheet_eV": -0.106, "rigid_work_of_separation_J_per_m2": 0.222, "spacing_between_outer_planes_A": 3.767}, "largest_force_eV_per_A": 0.009, "structure_from_learned_potential": {"cell_A": [[-0.0, 14.078, 0.0], [-12.192, -7.039, 0.0], [0.0, 0.0, 33.283]], "symbols": ["Ga", "Ga", "Te", "Te", "Ga", "Ga", "Te", "Te", "Ga", "Ga", "Te", "Te", "Ga", "Ga", "Te", "Te", "Ga", "Ga", "Te", "Te", "Ga", "Ga", "Te", "Te", "Ga", "Ga", "Te", "Te", "Ga", "Ga", "Te", "Te", "Ga", "Ga", "Te", "Te", "Ga", "Ga", "Te", "Te", "Ga", "Ga", "Te", "Te", "Ga", "Ga", "Te", "Te", "Te", "Te", "Te", "Te", "Te", "Te", "Te", "Te", "Te", "Te", "Te", "Te", "Te", "Hf", "Hf", "Hf", "Hf", "Hf", "Hf", "Hf", "Hf", "Hf", "Hf", "Hf", "Hf", "Hf", "Te", "Te", "Te", "Te", "Te", "Te", "Te", "Te", "Te", "Te", "Te", "Te", "Te", "Te", "Te", "Te", "Te", "Te", "Te", "Te", "Te", "Te", "Te", "Te", "Te", "Te", "Hf", "Hf", "Hf", "Hf", "Hf", "Hf", "Hf", "Hf", "Hf", "Hf", "Hf", "Hf", "Hf", "Te", "Te", "Te", "Te", "Te", "Te", "Te", "Te", "Te", "Te", "Te", "Te", "Te"], "positions_A": [[-16.805, 4.832, 24.999], [-16.808, 4.826, 22.573], [-16.811, 7.181, 26.269], [-16.802, 7.169, 21.308], [-12.738, 4.839, 25.034], [-12.736, 4.836, 22.615], [-12.74, 7.197, 26.283], [-12.748, 7.178, 21.351], [-14.78, 8.362, 25.007], [-14.786, 8.358, 22.584], [-14.771, 10.71, 26.276], [-14.781, 10.69, 21.295], [-16.802, 11.879, 24.993], [-16.8, 11.877, 22.565], [-16.804, 14.221, 26.276], [-16.782, 14.217, 21.293], [-10.71, 8.367, 25.004], [-10.707, 8.371, 22.579], [-10.704, 10.719, 26.26], [-10.717, 10.703, 21.286], [-12.746, 11.878, 24.984], [-12.745, 11.87, 22.556], [-12.728, 14.22, 26.269], [-12.722, 14.222, 21.308], [-14.768, 15.388, 25.006], [-14.761, 15.379, 22.582], [-14.777, 17.736, 26.283], [-14.752, 17.73, 21.344], [-6.637, 8.354, 24.986], [-6.631, 8.353, 22.558], [-6.652, 10.702, 26.258], [-6.634, 10.691, 21.284], [-8.675, 11.879, 24.967], [-8.672, 11.876, 22.536], [-8.664, 14.219, 26.257], [-8.663, 14.23, 21.279], [-10.698, 15.398, 24.996], [-10.69, 15.391, 22.57], [-10.694, 17.74, 26.282], [-10.699, 17.758, 21.346], [-6.64, 15.404, 24.98], [-6.642, 15.404, 22.551], [-6.637, 17.742, 26.273], [-6.643, 17.76, 21.295], [-8.667, 18.926, 25.007], [-8.662, 18.931, 22.583], [-8.672, 21.274, 26.273], [-8.679, 21.274, 21.312], [0.025, -0.016, 17.531], [-0.913, 3.781, 17.589], [-3.716, 1.091, 17.573], [-6.545, -1.607, 17.586], [-9.356, -4.35, 17.583], [-1.881, 7.598, 17.581], [-4.677, 4.872, 17.614], [-7.504, 2.162, 17.589], [-10.322, -0.544, 17.586], [-2.796, 11.394, 17.536], [-5.614, 8.675, 17.594], [-8.437, 5.931, 17.573], [-11.266, 3.247, 17.535], [-1.539, 1.623, 15.78], [-2.491, 5.405, 15.823], [-5.304, 2.704, 15.819], [-8.126, -0.009, 15.809], [-10.921, -2.725, 15.808], [-3.437, 9.205, 15.789], [-6.236, 6.487, 15.822], [-9.058, 3.768, 15.783], [-11.884, 1.062, 15.786], [-4.368, -1.069, 15.782], [-7.172, -3.79, 15.81], [-9.972, 7.563, 15.779], [-0.615, 11.905, 15.741], [-2.186, -0.528, 13.988], [-3.122, 3.257, 14.028], [-5.941, 0.556, 14.022], [-8.74, -2.17, 14.025], [-11.541, -4.872, 14.008], [-4.056, 7.025, 14.031], [-6.855, 4.33, 14.028], [-9.685, 1.606, 14.011], [-0.311, 5.934, 14.024], [-5.0, 10.834, 14.012], [-7.781, 8.119, 14.022], [-10.6, 5.407, 13.987], [-1.253, 9.726, 13.992], [0.0, 0.0, 10.561], [-0.938, 3.79, 10.561], [-3.751, 1.083, 10.561], [-6.565, -1.624, 10.561], [-9.378, -4.332, 10.561], [-1.876, 7.58, 10.561], [-4.689, 4.873, 10.561], [-7.502, 2.166, 10.561], [-10.316, -0.541, 10.561], [-2.813, 11.37, 10.561], [-5.627, 8.663, 10.561], [-8.44, 5.956, 10.561], [-11.254, 3.249, 10.561], [-1.563, 1.624, 8.782], [-2.501, 5.414, 8.782], [-5.314, 2.707, 8.782], [-8.128, 0.0, 8.782], [-10.941, -2.707, 8.782], [-3.439, 9.205, 8.782], [-6.252, 6.497, 8.782], [-9.066, 3.79, 8.782], [-11.879, 1.083, 8.782], [-4.376, -1.083, 8.782], [-7.19, -3.79, 8.782], [-10.003, 7.58, 8.782], [-0.625, 11.912, 8.782], [-2.188, -0.541, 7.0], [-3.126, 3.249, 7.0], [-5.94, 0.541, 7.0], [-8.753, -2.166, 7.0], [-11.566, -4.873, 7.0], [-4.064, 7.039, 7.0], [-6.877, 4.332, 7.0], [-9.691, 1.624, 7.0], [-0.313, 5.956, 7.0], [-5.002, 10.829, 7.0], [-7.815, 8.122, 7.0], [-10.628, 5.414, 7.0], [-1.25, 9.746, 7.0]]}, "structure_after_dft": {"cell_A": [[-0.0, 14.078, 0.0], [-12.192, -7.039, 0.0], [0.0, 0.0, 33.283]], "symbols": ["Ga", "Ga", "Te", "Te", "Ga", "Ga", "Te", "Te", "Ga", "Ga", "Te", "Te", "Ga", "Ga", "Te", "Te", "Ga", "Ga", "Te", "Te", "Ga", "Ga", "Te", "Te", "Ga", "Ga", "Te", "Te", "Ga", "Ga", "Te", "Te", "Ga", "Ga", "Te", "Te", "Ga", "Ga", "Te", "Te", "Ga", "Ga", "Te", "Te", "Ga", "Ga", "Te", "Te", "Te", "Te", "Te", "Te", "Te", "Te", "Te", "Te", "Te", "Te", "Te", "Te", "Te", "Hf", "Hf", "Hf", "Hf", "Hf", "Hf", "Hf", "Hf", "Hf", "Hf", "Hf", "Hf", "Hf", "Te", "Te", "Te", "Te", "Te", "Te", "Te", "Te", "Te", "Te", "Te", "Te", "Te", "Te", "Te", "Te", "Te", "Te", "Te", "Te", "Te", "Te", "Te", "Te", "Te", "Te", "Hf", "Hf", "Hf", "Hf", "Hf", "Hf", "Hf", "Hf", "Hf", "Hf", "Hf", "Hf", "Hf", "Te", "Te", "Te", "Te", "Te", "Te", "Te", "Te", "Te", "Te", "Te", "Te", "Te"], "positions_A": [[-16.806, 4.831, 24.959], [-16.811, 4.825, 22.533], [-16.812, 7.179, 26.218], [-16.81, 7.17, 21.274], [-12.738, 4.836, 24.987], [-12.737, 4.834, 22.566], [-12.741, 7.193, 26.225], [-12.757, 7.182, 21.312], [-14.782, 8.362, 24.97], [-14.794, 8.363, 22.546], [-14.772, 10.709, 26.225], [-14.785, 10.696, 21.258], [-16.803, 11.877, 24.956], [-16.804, 11.877, 22.528], [-16.806, 14.218, 26.225], [-16.792, 14.215, 21.254], [-10.708, 8.363, 24.962], [-10.71, 8.371, 22.537], [-10.704, 10.714, 26.209], [-10.72, 10.705, 21.25], [-12.744, 11.873, 24.951], [-12.747, 11.869, 22.522], [-12.731, 14.216, 26.218], [-12.726, 14.219, 21.268], [-14.769, 15.382, 24.967], [-14.764, 15.371, 22.541], [-14.778, 17.732, 26.224], [-14.758, 17.724, 21.306], [-6.636, 8.354, 24.951], [-6.631, 8.356, 22.523], [-6.652, 10.701, 26.209], [-6.639, 10.692, 21.247], [-8.674, 11.876, 24.933], [-8.675, 11.876, 22.502], [-8.668, 14.215, 26.208], [-8.667, 14.229, 21.246], [-10.7, 15.392, 24.957], [-10.694, 15.39, 22.531], [-10.695, 17.737, 26.224], [-10.695, 17.758, 21.307], [-6.643, 15.401, 24.949], [-6.647, 15.404, 22.521], [-6.636, 17.739, 26.224], [-6.642, 17.755, 21.256], [-8.663, 18.922, 24.969], [-8.657, 18.931, 22.544], [-8.672, 21.27, 26.22], [-8.679, 21.276, 21.276], [0.017, -0.013, 17.468], [-0.921, 3.782, 17.517], [-3.729, 1.088, 17.503], [-6.556, -1.614, 17.512], [-9.364, -4.346, 17.51], [-1.884, 7.591, 17.509], [-4.684, 4.87, 17.54], [-7.509, 2.158, 17.517], [-10.324, -0.546, 17.514], [-2.807, 11.388, 17.474], [-5.623, 8.671, 17.52], [-8.442, 5.935, 17.503], [-11.269, 3.242, 17.473], [-1.548, 1.627, 15.719], [-2.498, 5.41, 15.752], [-5.312, 2.71, 15.749], [-8.132, -0.002, 15.735], [-10.931, -2.715, 15.735], [-3.442, 9.21, 15.725], [-6.244, 6.494, 15.751], [-9.066, 3.777, 15.72], [-11.888, 1.071, 15.72], [-4.375, -1.068, 15.717], [-7.181, -3.785, 15.735], [-9.984, 7.572, 15.715], [-0.623, 11.911, 15.69], [-2.189, -0.529, 13.936], [-3.127, 3.256, 13.967], [-5.944, 0.555, 13.96], [-8.747, -2.168, 13.961], [-11.551, -4.872, 13.949], [-4.063, 7.03, 13.969], [-6.865, 4.331, 13.967], [-9.692, 1.611, 13.952], [-0.317, 5.94, 13.962], [-5.004, 10.835, 13.952], [-7.792, 8.119, 13.96], [-10.612, 5.408, 13.935], [-1.257, 9.733, 13.939], [0.0, 0.0, 10.671], [-0.938, 3.79, 10.671], [-3.751, 1.083, 10.671], [-6.565, -1.624, 10.671], [-9.378, -4.332, 10.671], [-1.876, 7.58, 10.671], [-4.689, 4.873, 10.671], [-7.502, 2.166, 10.671], [-10.316, -0.541, 10.671], [-2.813, 11.37, 10.671], [-5.627, 8.663, 10.671], [-8.44, 5.956, 10.671], [-11.254, 3.249, 10.671], [-1.563, 1.624, 8.899], [-2.501, 5.414, 8.899], [-5.314, 2.707, 8.899], [-8.128, 0.0, 8.899], [-10.941, -2.707, 8.899], [-3.439, 9.205, 8.899], [-6.252, 6.497, 8.899], [-9.066, 3.79, 8.899], [-11.879, 1.083, 8.899], [-4.376, -1.083, 8.899], [-7.19, -3.79, 8.899], [-10.003, 7.58, 8.899], [-0.625, 11.912, 8.899], [-2.188, -0.541, 7.121], [-3.126, 3.249, 7.121], [-5.94, 0.541, 7.121], [-8.753, -2.166, 7.121], [-11.566, -4.873, 7.121], [-4.064, 7.039, 7.121], [-6.877, 4.332, 7.121], [-9.691, 1.624, 7.121], [-0.313, 5.956, 7.121], [-5.002, 10.829, 7.121], [-7.815, 8.122, 7.121], [-10.628, 5.414, 7.121], [-1.25, 9.746, 7.121]]}}], "run_times": ["starting structure from the learned potential PET-MAD, 2 runs (10 to 126 atoms): 24 to 40 s each on 16 vCPUs (AMD EPYC).", "r²SCAN+rVV10 relaxation in our DFT code (10 atoms): 64 s on 16 vCPUs (Intel Xeon).", "r²SCAN+rVV10 single point in our DFT code (10 atoms): 18 s on 16 vCPUs (AMD EPYC).", "r²SCAN+rVV10 single points on the whole and its two parts in our DFT code (10 atoms): 18 s on 16 vCPUs (AMD EPYC).", "r²SCAN+rVV10 relaxation in our DFT code (126 atoms): 1,349 s on 60 vCPUs (AMD EPYC).", "r²SCAN+rVV10 single point in our DFT code (126 atoms): 455 s on 60 vCPUs (AMD EPYC).", "r²SCAN+rVV10 single points on the whole and its two parts in our DFT code (126 atoms): 281 s on 60 vCPUs (AMD EPYC)."]}